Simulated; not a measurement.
{"formula": "LaCrSeO6", "space_group": "P-31c", "property": "phonon spectrum", "method": {"name": "harmonic phonons by finite displacements in r²SCAN+U", "program": "The DFT code for the forces and phonopy 4.13 for the interpolation, with our own scripts for the force constants and sums", "known_error": "In our tests of r²SCAN on magnetic insulators, mostly with a U, the highest optical frequency at Γ, without any longitudinal shift, was typically 1% from the measured one and at worst 35% (17 crystals), and the entropy, which lacks the spins' part, up to 22% too low (4)."}, "notes": ["The force constants are from frozen waves at 8 distinct wavevectors, on a superlattice that is at least 10 Å across.", "Its magnetic state has less symmetry than its space group, as has any distortion that comes with it, which can split modes, and where it makes two kinds of one named point, the softer is listed.", "The LO–TO splitting is from Born charges and ε∞ found by perturbation theory with PBEsol+U, on the crystal as relaxed in PBEsol+U, with a U of 2.8 eV on Cr, so the longitudinal modes and the highest frequency are less sure than the rest.", "The sums over the modes are given whether or not the crystal survives to each temperature, and leave out anharmonicity, thermal expansion and the spins' part.", "An instability between the calculated wavevectors could be missed, as could a weak one to a uniform strain.", "The Debye temperature is that of a Debye spectrum with the same mean frequency, and can lie far from the usual one, which rests on the sound waves.", "The dispersion's lines are in the reciprocal axes of the conventional cell, and run from Γ up to the wave that doubles the primitive cell. A point with * is interpolated, which is least sure for the lowest branches, and can make a real mode imaginary. At ζ = 0 the longitudinal modes have their shift for that direction. The moments make some equivalent directions unlike. Each line is only one of those, and its indices don't say which.", "The remaining notes are on the crystal's structure and ground state.", "In our tests on oxides, the gap in r²SCAN with a U missed measured ones by 0.5 eV on average, and was about as often too wide as too narrow.", "r²SCAN+U can choose the wrong magnetic order, or give one to a crystal that really has none."], "values": {"has_imaginary_modes": false, "highest_frequency_cm-1": 734, "optical_frequencies_at_gamma_cm-1": [91, 91, 92, 92, 120, 120, 137, 143, 195, 228, 228, 228, 240, 247, 248, 305, 314, 346, 360, 360, 364, 369, 370, 416, 416, 418, 418, 474, 475, 486, 487, 507, 508, 517, 518, 540, 540, 556, 556, 562, 579, 594, 606, 608, 654, 655, 666, 667, 710, 711, 733], "frequencies_at_zone_boundary_cm-1": {"M": [33, 63, 75, 101, 101, 112, 124, 126, 145, 146, 168, 183, 213, 215, 270, 274, 276, 276, 299, 303, 322, 322, 327, 328, 343, 344, 414, 418, 421, 423, 493, 495, 503, 506, 509, 517, 551, 551, 552, 566, 569, 584, 588, 588, 594, 594, 603, 655, 658, 668, 683, 685, 699, 706], "A": [52, 52, 52, 52, 94, 94, 114, 114, 114, 114, 186, 186, 238, 238, 238, 238, 248, 248, 316, 316, 356, 356, 364, 364, 365, 365, 417, 417, 417, 417, 479, 479, 480, 480, 513, 513, 514, 514, 547, 547, 547, 547, 579, 579, 607, 607, 661, 661, 661, 661, 710, 710, 733, 733], "L": [69, 69, 83, 83, 100, 100, 124, 124, 143, 143, 177, 177, 215, 215, 272, 272, 278, 278, 298, 298, 323, 323, 327, 328, 344, 344, 417, 417, 421, 421, 494, 495, 506, 506, 511, 512, 550, 550, 568, 569, 570, 570, 582, 582, 594, 595, 628, 628, 669, 669, 684, 684, 703, 703]}, "dispersion_cm-1": {"(ζ, 0, 0)": {"ζ = 0": [0, 0, 0, 91, 91, 92, 93, 120, 137, 143, 154, 195, 228, 228, 229, 240, 247, 248, 305, 314, 346, 360, 364, 369, 369, 370, 416, 418, 418, 418, 475, 486, 487, 504, 508, 517, 518, 538, 540, 556, 556, 562, 579, 594, 606, 608, 646, 655, 666, 666, 667, 710, 711, 733], "ζ = 1/4*": [41, 67, 77, 93, 109, 111, 113, 131, 133, 137, 165, 183, 203, 212, 237, 252, 252, 261, 307, 316, 325, 334, 356, 360, 366, 372, 406, 414, 418, 419, 485, 492, 505, 506, 507, 517, 534, 543, 551, 556, 559, 566, 578, 587, 603, 612, 630, 650, 663, 663, 678, 698, 705, 715], "ζ = 1/2": [33, 63, 75, 101, 101, 112, 124, 126, 145, 146, 168, 183, 213, 215, 270, 274, 276, 276, 299, 303, 322, 322, 327, 328, 343, 344, 414, 418, 421, 423, 493, 495, 503, 506, 509, 517, 551, 551, 552, 566, 569, 584, 588, 588, 594, 594, 603, 655, 658, 668, 683, 685, 699, 706]}, "(ζ, ζ, 0)": {"ζ = 0": [0, 0, 0, 91, 91, 92, 93, 120, 137, 143, 154, 195, 228, 228, 229, 240, 247, 248, 305, 314, 346, 360, 364, 369, 369, 370, 416, 418, 418, 418, 474, 486, 487, 505, 507, 517, 518, 538, 540, 556, 556, 562, 579, 594, 606, 608, 646, 654, 666, 667, 667, 710, 711, 733], "ζ = 1/3*": [86, 86, 89, 89, 121, 128, 128, 131, 145, 145, 167, 171, 223, 230, 237, 237, 273, 274, 293, 293, 314, 314, 348, 351, 370, 370, 396, 396, 424, 431, 487, 490, 506, 507, 507, 513, 533, 533, 569, 569, 577, 578, 583, 593, 594, 609, 611, 627, 676, 676, 678, 678, 698, 707], "ζ = 1/2": [33, 63, 75, 101, 101, 112, 124, 126, 145, 146, 168, 183, 213, 215, 270, 274, 276, 276, 299, 303, 322, 322, 327, 328, 343, 344, 414, 418, 421, 423, 493, 495, 503, 506, 509, 517, 551, 551, 552, 566, 569, 584, 588, 588, 594, 594, 603, 655, 658, 668, 683, 685, 699, 706]}, "(0, 0, ζ)": {"ζ = 0": [0, 0, 0, 91, 91, 92, 92, 120, 120, 143, 172, 195, 228, 228, 240, 247, 248, 252, 314, 322, 346, 360, 360, 364, 369, 370, 416, 416, 418, 418, 474, 475, 486, 487, 507, 508, 517, 518, 540, 540, 556, 556, 579, 580, 606, 608, 654, 655, 666, 667, 710, 711, 722, 733], "ζ = 1/4*": [27, 27, 50, 74, 74, 105, 105, 119, 119, 128, 177, 194, 231, 231, 242, 245, 245, 251, 314, 320, 350, 361, 362, 362, 367, 368, 416, 416, 418, 418, 475, 476, 484, 485, 509, 510, 516, 517, 542, 542, 553, 553, 579, 580, 606, 608, 656, 657, 665, 665, 710, 711, 726, 734], "ζ = 1/2": [52, 52, 52, 52, 94, 94, 114, 114, 114, 114, 186, 186, 238, 238, 238, 238, 248, 248, 316, 316, 356, 356, 364, 364, 365, 365, 417, 417, 417, 417, 479, 479, 480, 480, 513, 513, 514, 514, 547, 547, 547, 547, 579, 579, 607, 607, 661, 661, 661, 661, 710, 710, 733, 733]}}, "density_of_states": {"bin_width_cm-1": 40, "percent_of_modes": [0, 4, 8, 7, 4, 4, 6, 6, 6, 4, 7, 0, 11, 6, 9, 5, 6, 6, 0]}, "mean_frequency_cm-1": 394, "mean_frequency_by_element_cm-1": {"La": 119, "Cr": 333, "Se": 325, "O": 462}, "debye_temperature_of_the_mean_frequency_K": 757, "widest_gap_cm-1": 38, "branch_groups": [{"branches": 26, "range_cm-1": [0, 381], "kinetic_energy_percent": {"O": 48, "La": 23, "Cr": 16, "Se": 14}}, {"branches": 4, "range_cm-1": [395, 436], "kinetic_energy_percent": {"O": 54, "Se": 28, "Cr": 18}}, {"branches": 24, "range_cm-1": [474, 734], "kinetic_energy_percent": {"O": 89}}], "zero_point_energy_meV_per_atom": 73.4, "vibrational_free_energy_meV_per_atom": {"50 K": 73, "100 K": 72, "200 K": 64, "298 K": 49, "600 K": -30, "1000 K": -190}, "vibrational_entropy_J_per_K_mol_atoms": {"50 K": 1.3, "100 K": 4.3, "200 K": 11.1, "298 K": 17.5, "600 K": 32.1, "1000 K": 44.1}, "isochoric_heat_capacity_J_per_K_mol_atoms": {"50 K": 2.7, "100 K": 6.6, "200 K": 13.7, "298 K": 18.1, "600 K": 22.8, "1000 K": 24.1}, "isochoric_specific_heat_at_298_K_J_per_g_K": 0.445, "mean_on_site_force_constant_N_per_m": {"La": 151, "Cr": 409, "Se": 631, "O": 231}, "rms_displacement_along_one_axis_at_298_K_Å": {"La": 0.078, "Cr": 0.065, "Se": 0.06, "O": 0.084}, "rms_displacement_along_one_axis_at_0_K_Å": {"La": 0.035, "Cr": 0.037, "Se": 0.032, "O": 0.055}, "rms_displacement_by_axis_at_298_K_Å": {"La": {"c": 0.063, "perpendicular to c": 0.084}, "Cr": {"c": 0.074, "perpendicular to c": 0.059}, "Se": {"c": 0.065, "perpendicular to c": 0.058}, "O": {"c": 0.088, "perpendicular to c": 0.083}}}, "structure": {"cell": {"a": 5.02, "c": 10.336}, "sites": [["La", "2b", 0, 0, 0], ["Cr", "2c", "1/3", "2/3", 0.25], ["Se", "2d", "2/3", "1/3", 0.25], ["O", "12i", 0.0247, 0.3871, 0.6498]], "relaxed_in": "r²SCAN+U (U = 1 eV on Cr)", "starting_structure": "a calculated one from the Open Quantum Materials Database"}, "ground_state": {"method": "r²SCAN+U", "program": "dft", "energy_above_hull_meV_per_atom": 52, "magnetic_order": "antiferromagnetic"}, "notes_on_the_results": {"notes": ["The optical frequencies at Γ are without the shift of the longitudinal modes, which takes none above the highest.", "The zone's boundary is listed only where a wave doubles the cell. The softest mode there has 56% of its kinetic energy on La, 23% on O and 12% on Se, and moves the atoms mostly perpendicular to c.", "The forces are those of its calculated antiferromagnetic order at 0 K."]}, "run_times": {"this_property": ["r²SCAN+U single point, 259 runs (spin-polarised): from 18 s (36 atoms, 48 k-points) to 4.6 min (72 atoms, 24 k-points) on 16 vCPUs, summing to 5.5 h.", "PBEsol+U single point, 2 runs (36 atoms, spin-polarised): 11 s (24 k-points) and 41 s (96 k-points) on 16 vCPUs (Intel Xeon).", "PBEsol+U relaxation (36 atoms, 24 k-points, spin-polarised, 5 steps): 16 s on 16 vCPUs (Intel Xeon).", "PBEsol+U single point with band energies, 2 runs (36 atoms, 96 k-points, spin-polarised): 26 s (bands at 28 k-points) and 36 s (bands at 65 k-points) on 16 vCPUs (AMD EPYC).", "PBEsol+U DFPT permittivity and Born charges with their ground state (36 atoms, 40 k-points, further k-points of its own for the field's response, spin-polarised): 1.9 min on 16 vCPUs (Intel Xeon).", "phonopy, phonon spectrum and thermal properties from given force constants (18 atoms): 30 s on 4 vCPUs (Intel Xeon).", "phonopy, phonon density of states from given force constants (18 atoms): 13 s on 4 vCPUs (Intel Xeon).", "phonopy, phonon dispersion from given force constants (18 atoms): 2 s on 4 vCPUs (Intel Xeon).", "Together these used 89 vCPU-hours."]}}